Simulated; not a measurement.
{"formula": "Bi3In5S12", "space_group": "C2/m", "property": "point defect", "of": {"defect": "interstitial S"}, "method": {"name": "r²SCAN supercell at one k-point, searched from several starting structures in PBEsol, corrected for its size, and set against HSE06's band edges", "program": "VASP 6.6.1, with our DFT code for the band edges and the permittivity, and pydefect 0.10.1 for the correction"}, "notes": ["Charges from +6 to −2 were calculated, in a supercell of 120 atoms whose images lie 11.7 Å apart. There, at one mean-value k-point, away from Γ, VASP relaxed 31 defect structures with PBEsol, and then, with r²SCAN, the best at each charge that the defect held. A relaxation stops, often at its first step in the second functional, once it is predicted to gain under 4 meV more in the first or 8 meV in the second, and that gain is counted. One that runs out of steps may have up to 50 meV left. The size correction (after Kumagai and Oba) uses a static permittivity of 28 to 62 by axis.", "The remaining notes are on the crystal's structure and ground state.", "With spin–orbit coupling a gap in r²SCAN is usually too narrow, so it needn't be nearer the real one than the gap without."], "caution": "Some of these results are doubtful; see the notes after them.", "values": {"host_band_gap_eV": 2.09, "stable_charges": [5, 4, 2, 0, -2], "further_charges_may_be_stable": true, "transition_levels": [{"charges": "+5/+4", "above_valence_band_eV": 0.38, "below_conduction_band_eV": 1.71}, {"charges": "+4/+2", "above_valence_band_eV": 0.74, "below_conduction_band_eV": 1.35}, {"charges": "+2/0", "above_valence_band_eV": 1.39, "below_conduction_band_eV": 0.7}, {"charges": "0/-2", "above_valence_band_eV": 2.08, "below_conduction_band_eV": 0.01}], "formation_energy_with_fermi_level_at_valence_band_top_eV": {"+5": -3.26, "+4": -2.88, "+3": -2.0, "+2": -1.39, "0": 1.39, "-2": 5.55}, "formation_energy_with_fermi_level_in_mid_gap_eV": 0.69, "growth_for_these_energies": {"favours_the_defect": "most", "chemical_potentials_from_elements_at_0_K_eV": {"S": 0.0}, "in_equilibrium_with": ["the phases into which the crystal would decompose, in its place", "elemental S"]}, "opposite_growth": {"chemical_potentials_from_elements_at_0_K_eV": {"S": -0.73}, "in_equilibrium_with": ["the phases into which the crystal would decompose, in its place", "elemental Bi", "solid In₂S₃ from the Materials Project", "solid BiInS₃ (structure by analogy)"], "adds_to_formation_energy_eV": 0.73}, "unpaired_electrons": {"+5": 1, "+4": 0, "+2": 0, "0": 0, "-2": 0}}, "structure": {"cell": {"a": 33.423, "b": 3.892, "c": 14.464, "beta": 90.36}, "sites": [["Bi", "4i", 0.1344, 0, 0.4855], ["Bi", "4i", 0.3228, 0, 0.7699], ["Bi", "4i", 0.447, 0, 0.2902], ["In", "2a", 0, 0, 0], ["In", "2c", 0, 0, 0.5], ["In", "4i", 0.0698, 0, 0.22], ["In", "4i", 0.2179, 0, 0.9161], ["In", "4i", 0.3264, 0, 0.2799], ["In", "4i", 0.4022, 0, 0.0059], ["S", "4i", 0.0057, 0, 0.3187], ["S", "4i", 0.0621, 0, 0.9013], ["S", "4i", 0.1144, 0, 0.6816], ["S", "4i", 0.1251, 0, 0.1028], ["S", "4i", 0.193, 0, 0.3482], ["S", "4i", 0.2217, 0, 0.7372], ["S", "4i", 0.2277, 0, 0.0902], ["S", "4i", 0.3185, 0, 0.4591], ["S", "4i", 0.3376, 0, 0.1016], ["S", "4i", 0.397, 0, 0.6897], ["S", "4i", 0.4472, 0, 0.4729], ["S", "4i", 0.4661, 0, 0.8947]], "relaxed_in": "r²SCAN", "starting_structure": "a calculated one from the Materials Project"}, "ground_state": {"method": "r²SCAN", "program": "our DFT code", "energy_above_hull_meV_per_atom": 10, "magnetic_order": "none"}, "notes_on_the_results": {"notes": ["Aligned by the mean electrostatic potential, HSE06's valence-band top lies 0.33 eV below r²SCAN's, and its conduction-band bottom 0.12 eV above r²SCAN's, whose gap is 1.64 eV with the supercell's settings. These values leave out spin–orbit coupling, which narrows the ground state's gap by 0.12 eV. Unless it is said below, a deep level stays put while those edges move, so its depth changes by that edge's shift.", "The level (+4/+2) takes more than one electron at once (negative U), and there the charge +3 lies 0.14 eV higher. The level (+2/0) takes more than one electron at once (negative U), and there the charge +1 lies 0.62 eV higher with its electron self-trapped (and its self-interaction taken out). The level (0/−2) is where those two charges cross, but the charge −1 may be stable between them, since its hole might trap itself in so polar a crystal, and no distortion that would trap it was calculated. The charge of 0 may not be stable at all, since the state at a charge of −1 may lie lower. It isn't clear whether one of its orbitals shifts with a band edge from r²SCAN to HSE06, which leaves its level (+6/+5) unsettled.", "At a charge of −2, it has 3 In at 2.46 to 2.50 Å and 3 S at 2.87 Å, and one S atom has moved 0.8 Å away from it. At a charge of 0, it has 1 S at 2.02 Å and 1 In at 2.44 Å. At a charge of +2, it has 2 S at 2.04 to 2.08 Å. At a charge of +4, it has 2 S at 2.01 to 2.22 Å, and one S atom has moved 1.9 Å off its site. At a charge of +5, with one unpaired electron and 68% of the atoms' spin on four S, it has 2 S at 1.98 to 2.15 Å, and one S atom has moved 1.8 Å off its site.", "These energies put the crystal 10 meV per atom above its competing phases of other formulas, which is within the functional's error, so it is taken as level with them, which narrows the chemical potentials' range or fixes them.", "At a charge of +4 the defect can capture an electron from the conduction-band bottom, which frees 1.21 eV. Its luminescence isn't settled, since with the atoms held the charge of +3 didn't stay on the defect, so these numbers are only for information. The atoms then rearrange, by 17.9 amu^½ Å in mass-weighted distance, and give 1.21 eV to phonons, so the emission peaks at 0.00 eV. Of that relaxation, 0.10 eV is the correction for the cell's size, mostly for the ions' polarisation beyond it. The motion and its forces are only those within the cell. An atom moves by 1.5 Å or more, so that distance is too long if a like site lies nearer. By the forces that set off that motion, the phonons' mean energy is 7 meV, and so the Huang–Rhys factor is 165. That makes the band 0.22 eV wide at half its height in the cold, and 0.59 eV at 300 K. The two states' parabolas cross 0.00 eV up, which is the classical barrier to capture without light. Any error in HSE06's gap passes into these energies. This capture is at the level (+4/+3), 0.88 eV above the valence-band top and 1.21 eV below the conduction-band bottom. That isn't among the levels above, since the state at a charge of +3 misses being stable by 0.14 eV where it comes nearest. In that state, with one unpaired electron and 60% of the atoms' spin on two S, it has 2 S at 1.99 to 2.03 Å.", "At a charge of +6 the correction for the cell's size is 1.1 eV. It takes the charge as a point, and hasn't been tested here at so high a charge, so what rests on that state is less sure than usual.", "These further numbers aren't settled. A state at a charge of −1 isn't counted, since this method can't put a further, loosely held electron on the same footing as the trapped first one. If it is counted, then by r²SCAN's own states, at +6, +5, +4, +3, +2, +1, 0, −1 and −2, without the trapped one, the metastable (−1/−2) lies 0.09 eV below the conduction-band bottom. A carrier in a wide orbital is counted from its band edge there, and moves with it from r²SCAN to HSE06. The energy of so spread an electron depends on the cell. At its one k-point, the perfect crystal's lowest empty level lies 0.15 eV above the conduction-band bottom.", "The energy at a charge of +6 turns on whether one of its orbitals shifts with a band edge from r²SCAN to HSE06, so neither that nor its levels are settled. Whether a charge more positive than +5 is stable isn't known, since that turns on an energy that this method can't give.", "These numbers aren't settled, and are only for information. With the Fermi level at the valence-band top, the formation energy came out at −3.36 eV at a charge of +6. Counted from the valence-band top, the runs put the level (+6/+5) at 0.10 eV.", "With the Fermi level at the valence-band top, the formation energy is 0.61 eV at a charge of +1. By these runs that charge is never stable.", "With the Fermi level less than 0.72 eV above the valence-band top its energy is below zero, so it would form until it had pushed the Fermi level back.", "The level (0/−2) lies inside r²SCAN's own conduction band, and would leave the gap if it moved with that edge to HSE06's. The level (0/−2) lies so near the conduction-band bottom that the charge −2 may not be stable. Each charge's spin was chosen at a k-point that splits degenerate levels, and in PBEsol unless another came close there, so a higher one may be the true one. Only its likeliest places were calculated, so a lower one may have been missed. Only the nearest neighbours are listed, so longer bonds may be left out.", "The remaining notes are on the crystal's structure and ground state.", "The ground state's band edges weren't searched for again with spin–orbit coupling, so its gap with that may be too wide.", "Spin–orbit coupling narrows the gap in r²SCAN little, if at all. In our tests on such compounds of Pb, Bi or Po, that gap was typically 20 to 30% narrower than HSE06's, which may itself be too wide."], "on_the_method": {"known_error": "This sort of defect wasn't checked systematically, but donors' levels deeper than 0.1 eV were 0.4 eV from measured ones on average, and anion vacancies' 0.6 eV; formation energies were 0.5 eV off for Schottky and Frenkel pairs, nearly all in halides, and a like calculation of neutral oxygen vacancies was 0.8 eV off."}}, "run_times": {"this_property": ["Our DFT code, r²SCAN single point (40 atoms, 20 k-points): 7 s on 16 vCPUs (AMD EPYC).", "Our DFT code, HSE06 single point with band energies (40 atoms, 10 k-points, bands at 4 k-points): 4.7 min on 32 vCPUs (AMD EPYC).", "Our DFT code, r²SCAN single point with band energies (40 atoms, 40 k-points, bands at 4 k-points): 12 s on 16 vCPUs (AMD EPYC).", "Our DFT code, r²SCAN DFPT Γ-point phonons, permittivity and Born charges with their ground state (40 atoms, 40 k-points, further k-points of its own for the field's response): 10 min on 16 vCPUs (AMD EPYC).", "Our DFT code, r²SCAN DFPT Γ-point phonons with their ground state (40 atoms, 96 k-points): 39 min on 16 vCPUs (AMD EPYC).", "pydefect, finite-size charge corrections, 40 runs: 2 to 5 s each on 4 vCPUs (AMD EPYC), summing to 1.8 min.", "Its runs, timed or not, include those on the perfect crystal, and any on an element, but not those behind its hull of competing phases."]}}